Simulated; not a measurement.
{"formula": "Ba8Pd2Cu", "space_group": "C2/m", "property": "Bader charges", "method": {"name": "r²SCAN+rVV10, with Bader's analysis of the density", "program": "our DFT code", "known_error": "In our tests on over 100 crystals, our DFT code's and VASP's mean charges of an element differed by 0.01 e in the median, and by about 0.3 e at most, in perchlorates, where our DFT code's match a calculation with all the electrons."}, "notes": ["Sites are numbered by element in the order of the structure's list, and are given only where an element's atoms differ by 0.05 e or more.", "A Bader charge is not an oxidation state: in a salt it's usually smaller, and in an alloy it also counts how the atoms share the space.", "Our own script averages the atoms' charges, and gives any maximum of the density on a bond between two like atoms of a non-metal or metalloid to those atoms.", "Electrons between the atoms, as in an electride, count as an atom's unless the density has a maximum there.", "The remaining notes are on the crystal's structure and ground state.", "r²SCAN+rVV10 can give a metal moments that are too large, or that the real one lacks, and can choose the wrong order."], "structure": {"cell": {"a": 14.893, "b": 8.39, "c": 8.51, "beta": 93.52}, "sites": [["Ba", "4i", 0.2095, 0, 0.8861], ["Ba", "4i", 0.2774, 0, 0.4042], ["Ba", "8j", 0.0292, 0.2472, 0.2659], ["Pd", "4i", 0.0922, 0, 0.5516], ["Cu", "2a", 0, 0, 0]], "relaxed_in": "r²SCAN+rVV10", "starting_structure": "a calculated one from the Alexandria database"}, "values": {"mean_charges_e": {"Ba": 0.58, "Pd": -1.58, "Cu": -1.51}, "charges_of_unlike_sites_e": {"Ba1": 0.61, "Ba2": 0.41, "Ba3": 0.66}, "mean_basin_volumes_Å3": {"Ba": 50.7, "Pd": 41.1, "Cu": 42.9}}, "ground_state": {"method": "r²SCAN+rVV10", "program": "our DFT code", "energy_above_hull_meV_per_atom": 78, "magnetic_order": "ferromagnetic"}, "run_times": {"this_property": ["Our DFT code, r²SCAN+rVV10 single point with Bader charges (11 atoms, 180 k-points, spin-polarised): 9.8 min on 16 vCPUs (AMD EPYC)."]}}